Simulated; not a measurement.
{"formula": "SmCu2Sn2", "space_group": "P4/nmm", "property": "surface energy and work function", "of": {"face": "(0 0 1)", "terminations": ["Sm, with Sn at 1.16 Å beneath it as cut", "Cu, with 2 Sn at 1.44 Å beneath it as cut"]}, "method": {"name": "r²SCAN on a slab", "program": "our DFT code", "known_error": "In our r²SCAN tests, work functions were 0.2 eV too low on average and up to 0.7 (37 faces of 16 crystals), and five elements' mean surface energies within 21% of measurement; compounds' are untested."}, "notes": ["The surface stress is rough: in our test on one face of a metal, it went from 0.8 to 1.9 N/m with the mesh and the thickness.", "The cut breaks 20.5 Sm–Cu (3.39 Å), 20.5 Sm–Sn (3.55 Å) and 5.1 Cu–Sn (2.50 Å) bonds per nm², for the two new faces together.", "The slab's two sides differ, so its energy and stress are their means, and any pair of numbers is in the order of the terminations.", "The slab is bare and stoichiometric. A learned potential (PET-OMat) chose its cut and starting positions, from which r²SCAN relaxed it, with its middle held. A reconstruction may have been missed, and no other thickness was tried.", "The values leave out spin–orbit coupling.", "The remaining notes are on the crystal's structure and ground state.", "Sm is calculated as trivalent, with its 4f electrons held in the core, so their moment and levels are left out. Its PAW file is pslibrary's, regenerated with an added f projector that was set by agreement with VASP.", "r²SCAN puts grey tin, the reference for Sn, about 0.1 eV per atom too far below white tin, the metal (against the real difference in Mehl et al., arXiv:2010.07168). So a metal's formation energy can be about 0.1 eV too high for each Sn atom, as our fit to measured intermetallics also finds, with a wide scatter. That changes its energy above the hull only where elemental Sn is a competing phase.", "The ground state's values with spin–orbit coupling are our DFT code's without it, plus the changes that VASP finds in r²SCAN, since our DFT code can't add it with our PAW files that hold 4f electrons in the core."], "caution": "The crystal's structure or ground state is in some doubt; see the notes after the results.", "structure": {"origin_choice": 2, "cell": {"a": 4.412, "c": 10.563}, "sites": [["Sm", "2c", 0.25, 0.25, 0.2371], ["Cu", "2a", 0.75, 0.25, 0], ["Cu", "2c", 0.25, 0.25, 0.6364], ["Sn", "2b", 0.75, 0.25, 0.5], ["Sn", "2c", 0.25, 0.25, 0.8728]], "relaxed_in": "r²SCAN", "starting_structure": "a calculated one from the Materials Project", "slab": {"atoms": 10, "thickness_A": 10.6, "surface_cell": {"a": 4.41, "b": 4.41, "gamma": 90.0}}}, "values": {"mean_surface_energy_J_per_m2": 1.01, "work_function_eV": [3.01, 4.06], "mean_tensile_surface_stress_averaged_over_directions_N_per_m": -0.1, "outer_atoms_move_out_from_slab_middle_A": [{"Sm": -0.47}, {"Cu": -0.08}]}, "ground_state": {"method": "r²SCAN", "program": "our DFT code", "energy_above_hull_meV_per_atom": 4, "magnetic_order_without_4f_moments": "none"}, "notes_on_the_results": {"notes": ["The remaining notes are on the crystal's structure and ground state.", "Learned potentials relaxed some other structures of this formula and put them higher, and DFT didn't calculate them, so one may still be lower."]}, "run_times": {"this_property": ["The learned potential PET-OMat, first guess at the structure, which DFT may not use (10 atoms): 9 s on 4 vCPUs (Intel Xeon).", "The learned potential PET-OMat, screening and relaxations of candidate slabs, 4 runs (at most 112 atoms): from 38 s (1 face) to 7.5 min (13 faces) on 16 vCPUs, summing to 11 min.", "Our DFT code, r²SCAN relaxation in a fixed cell, 3 runs (cell with vacuum): from 14 s (10 atoms, 81 k-points, 4 steps) to 1.7 min (40 atoms, 27 k-points, 6 steps) on 16 vCPUs (Intel Xeon), summing to 3.2 min.", "Our DFT code, r²SCAN single point, 4 runs: from 15 s (10 atoms, 1,183 k-points) to 1.7 min (40 atoms, 52 k-points, cell with vacuum) on 16 vCPUs, summing to 3.2 min.", "Our DFT code, r²SCAN single point, 2 runs (10 atoms): 56 s (1,040 k-points) and 57 s (169 k-points, cell with vacuum) on 4 vCPUs.", "Together these used 4.7 vCPU-hours.", "These runs were for 3 cuts of its faces together."]}}